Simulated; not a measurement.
{"formula": "Zn2TiO4", "space_group": "P4_322", "property": "point defect", "of": {"defect": "Zn on Ti's site"}, "method": {"name": "DD-RSH-CAM supercell at one k-point, with the atoms held where r²SCAN left them after a search in PBEsol, and corrected for its size", "program": "VASP 6.6.1, with our DFT code for the band gap and the permittivities, and pydefect 0.10.1 for the correction", "known_error": "This sort of defect wasn't checked systematically, but donors' levels deeper than 0.1 eV were 0.4 eV from measured ones on average, and anion vacancies' 0.2 eV."}, "notes": ["Charges from +2 to −2 were calculated, in a supercell of 112 atoms whose images lie 11.9 Å apart. There, at one mean-value k-point, away from Γ, VASP relaxed 19 defect structures with PBEsol, and then, with r²SCAN, the best at each charge that the defect held. A relaxation stops, often at its first step in the second functional, once it is predicted to gain under 4 meV more in the first or 8 meV in the second, and that gain is counted. One that runs out of steps may have up to 50 meV left. The size correction (after Kumagai and Oba) uses a static permittivity of 20 to 27 by axis.", "VASP then ran DD-RSH-CAM on six of the defect's structures and on the perfect cell, with the atoms held. Those are the states that were stable in r²SCAN or might become so, and the hybrid hasn't tested any other charge. The valence-band top is the perfect cell's highest level, moved by r²SCAN's step from its k-point to the true top, and the gap of 5.6 eV is DD-RSH-CAM's by our DFT code. DD-RSH-CAM's share of exact exchange falls from 100% at short range to 21% at long range, which is the inverse of the crystal's electronic permittivity, and is half way between at 0.3 Å. Where a band edge is made of d levels whose shell isn't full, DD-RSH-CAM's gap can be far too wide: by 1 to 3 eV in the monoxides from MnO to NiO (Liu et al., 2020, J. Phys.: Condens. Matter 32, 015502). In our tests it is 0.7 eV too wide in TiO₂, whose shell is empty, and in LiCoO₂, whose cobalt has no moment, it is 6.5 eV where HSE06 gives 4.2.", "Each charge's spin was chosen at a k-point that splits degenerate levels, and in PBEsol unless another came close there, so a higher one may be the true one. Only the nearest neighbours are listed, so longer bonds may be left out.", "The remaining notes are on the crystal's structure and ground state.", "The gap in r²SCAN is typically 20 to 30% too narrow, by our tests."], "caution": "Some of these results are doubtful; see the notes after them.", "structure": {"cell": {"a": 5.999, "c": 8.38}, "sites": [["Zn", "4a", 0, 0.2432, 0], ["Zn", "4c", 0.2534, 0.2534, 0.625], ["Ti", "4b", 0.5, 0.2376, 0], ["O", "8d", 0.0244, 0.2646, 0.2503], ["O", "8d", 0.265, 0.4844, 0.0168]], "relaxed_in": "r²SCAN", "starting_structure": "a measured one from the Crystallography Open Database"}, "values": {"host_band_gap_eV": 5.62, "stable_charges": [1, -1, -2], "further_charges_may_be_stable": true, "transition_levels": [{"charges": "+1/-1", "above_valence_band_eV": 1.59, "below_conduction_band_eV": 4.03}, {"charges": "-1/-2", "above_valence_band_eV": 1.66, "below_conduction_band_eV": 3.96}]}, "ground_state": {"method": "r²SCAN", "program": "our DFT code", "energy_above_hull_meV_per_atom": 13, "magnetic_order": "none"}, "notes_on_the_results": {"notes": ["A charge of +2 isn't counted, since its last carriers may belong to the host, and stay near the defect only in so small a cell. But it may be a real state of the defect.", "As the Fermi level rises through the gap, the defect's charge seems to go from +2 to +1, then −1, then −2. (+2/+1) isn't settled, and came out 0.63 eV above the valence-band top and 4.99 eV below the conduction-band bottom. (+1/−1) lies 1.59 eV above the valence-band top and 4.03 eV below the conduction-band bottom. It takes more than one electron at once (negative U), and there the charge 0 lies 0.19 eV higher. (−1/−2) lies 1.66 eV above the valence-band top and 3.96 eV below the conduction-band bottom.", "Counting from the valence-band top, the study from r²SCAN's energies, in HSE06's gap of 4.2 eV, has (+1/0) at 0.29 eV; (0/−1) at 1.12 eV; (−1/−2) at 1.46 eV. That puts (+1/0) 3.87 eV, (0/−1) 3.04 eV and (−1/−2) 2.70 eV below HSE06's conduction-band bottom.", "At a charge of −2, it has 6 O at 2.02 to 2.17 Å, where Ti had 6 O at 1.91 to 2.05 Å. At a charge of −1, with one unpaired electron and 71% of the atoms' spin on two O, it has 6 O at 1.99 to 2.12 Å, where Ti had 6 O at 1.91 to 2.05 Å. At a charge of +1, with one unpaired electron and 65% of the atoms' spin on three O, it has 6 O at 1.95 to 2.16 Å, where Ti had 6 O at 1.91 to 2.05 Å, and lies 0.4 Å off the site, and 2 O atoms have moved 0.7 Å off their sites, and two O have formed a bond of 1.50 Å. At a charge of +2, with two unpaired electrons and 79% of the atoms' spin on six O, it has 6 O at 1.94 to 2.15 Å, where Ti had 6 O at 1.91 to 2.05 Å, and lies 0.4 Å off the site, and 2 O atoms have moved 0.8 Å off their sites, and two O have formed a bond of 1.47 Å.", "At a charge of +2, DD-RSH-CAM leaves a force of 3.4 eV/Å, net of any in the perfect cell, on an atom, so that state might gain up to some tenths of an eV by relaxing."]}, "run_times": {"this_property": ["Our DFT code, r²SCAN DFPT permittivity and Born charges with their ground state (28 atoms, 64 k-points, further k-points of its own for the field's response): 19 s on 16 vCPUs (AMD EPYC).", "Our DFT code, RPA@r²SCAN dielectric matrix at one q-point with its ground state (28 atoms, 2 k-points, 1,258 empty bands, 150 eV screening cutoff): 36 s on 16 vCPUs (AMD EPYC).", "Our DFT code, DD-RSH-CAM single point (28 atoms, 32 k-points): 91 s on 16 vCPUs (AMD EPYC).", "Our DFT code, DD-RSH-CAM's screened stand-in single point with band energies (28 atoms, 32 k-points, bands at 3 k-points): 2.5 min on 16 vCPUs (AMD EPYC).", "Our DFT code, r²SCAN single point (28 atoms, 36 k-points): 11 s on 4 vCPUs (AMD EPYC 9R45).", "Our DFT code, HSE06 single point with band energies (28 atoms, 32 k-points, bands at 3 k-points): 2.1 min on 16 vCPUs (AMD EPYC).", "Our DFT code, r²SCAN single point with band energies (28 atoms, 64 k-points, bands at 4 k-points): 30 s on 4 vCPUs (AMD EPYC).", "Our DFT code, r²SCAN DFPT Γ-point phonons, permittivity and Born charges with their ground state (28 atoms, 64 k-points, further k-points of its own for the field's response): 11 min on 4 vCPUs (Intel Xeon Platinum 8259CL).", "pydefect, finite-size charge corrections, 32 runs: 2 to 4 s each on 4 vCPUs, summing to 75 s.", "Its runs, timed or not, include those on the perfect crystal, and the semilocal search for the defect's structures."]}}